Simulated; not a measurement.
{"formula": "Co3(C2O4)(SeO3)2", "space_group": "C2/m", "property": "electronic permittivity and Born charges", "method": {"name": "HSE06 perturbation theory, with the ions held, on the structure from r²SCAN+U (U = 2.3 eV on Co), in its magnetic order and averaged over that order's domains", "program": "dft", "known_error": "In our tests of HSE06 on 15 magnetic insulators, beside four in which it gave no value or didn't finish, the electronic permittivity was typically 6% from the measured one, and no crystal's mean error was much over 10%, except in two compounds of Eu, whose values were 20 and 51% too high."}, "notes": ["The indices and the reflectance, at normal incidence, hold well below the gap and above the vibrations, and the polarisability is by Clausius and Mossotti's relation. A single permittivity is a mean over directions, and the single index and the reflectance follow from the mean electronic permittivity. The principal indices are listed lowest first, and the birefringence is their spread.", "Tensors have x along a and y in the plane of a and b, and a Born tensor is that of the atom at its site's listed position, with a row for each direction of the field. An element's sites are numbered in the structure's order.", "The structure's stability wasn't tested in HSE06.", "The remaining notes are on the crystal's structure and ground state.", "In our tests on oxides, the gap in r²SCAN with a U missed measured ones by 0.5 eV on average, and was about as often too wide as too narrow.", "r²SCAN+U can choose the wrong magnetic order, or give one to a crystal that really has none."], "values": {"electronic_permittivity": 3.25, "refractive_index": 1.8, "principal_refractive_indices": [1.741, 1.77, 1.89], "birefringence": 0.149, "reflectance_below_the_gap": 0.082, "electronic_polarisability_Å3_per_formula_unit": 21.4, "electronic_permittivity_tensor": [[3.49, 0, 0.17], [0, 3.03, 0], [0.17, 0, 3.22]], "born_charges_e": [{"site": "Co1", "mean": 2.21, "tensor": [[2.6, 0, 0.54], [0, 1.32, 0], [0.04, 0, 2.71]]}, {"site": "Co2", "mean": 2.45, "tensor": [[2.29, 0, 0.16], [0, 2.8, 0], [0.32, 0, 2.25]]}, {"site": "C", "mean": 1.58, "tensor": [[1.79, 0, 0.82], [0, 0.37, 0], [1.03, 0, 2.58]]}, {"site": "Se", "mean": 2.54, "tensor": [[3.47, 0, -0.5], [0, 2.43, 0], [-0.44, 0, 1.73]]}, {"site": "O1", "mean": -1.48, "tensor": [[-1.24, 0, -0.42], [0, -0.63, 0], [-0.07, 0, -2.57]]}, {"site": "O2", "mean": -1.37, "tensor": [[-1.88, 0, -0.3], [0, -0.52, 0], [-0.79, 0, -1.72]]}, {"site": "O3", "mean": -1.7, "tensor": [[-2.64, 0, 1.01], [0, -0.92, 0], [0.25, 0, -1.53]]}, {"site": "O4", "mean": -1.56, "tensor": [[-1.54, 0.34, -0.53], [0.49, -2.1, 0.36], [-0.16, -0.09, -1.05]]}]}, "structure": {"cell": {"a": 9.212, "b": 6.532, "c": 7.818, "beta": 117.24}, "sites": [["Co", "2a", 0, 0, 0], ["Co", "4i", 0.3085, 0, 0.8186], ["C", "4i", 0.043, 0, 0.4345], ["Se", "4i", 0.3414, 0, 0.2575], ["O", "4i", 0.0508, 0, 0.7444], ["O", "4i", 0.1953, 0, 0.5161], ["O", "4i", 0.4418, 0, 0.1219], ["O", "8j", 0.197, 0.1882, 0.1527]], "relaxed_in": "r²SCAN+U (U = 2.3 eV on Co)", "starting_structure": "a calculated one from the Materials Project"}, "ground_state": {"method": "r²SCAN+U", "program": "dft", "energy_above_hull_meV_per_atom": 102, "magnetic_order": "antiferromagnetic"}, "run_times": {"this_property": ["HSE06 single point (34 atoms, 12 k-points, spin-polarised): 25 min on 16 vCPUs (AMD EPYC).", "HSE06 DFPT permittivity and Born charges with their ground state (34 atoms, 12 k-points, spin-polarised): 74 min on 32 vCPUs (AMD EPYC).", "Together these used 46 vCPU-hours."]}}